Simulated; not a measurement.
{"material": "Ruddlesden–Popper Sr₄Ti₃O₁₀ with 2 Ba for Sr in 2 formula units, in the lowest arrangement found, stress-free", "wanted": "its permittivity, soft modes and gap, as a capacitor's dielectric", "series": ["Ruddlesden–Popper Sr₄Ti₃O₁₀ with n times 1 Ba for Sr, in the lowest arrangement found, stress-free: the share changes", "Ruddlesden–Popper Sr₄Ti₃O₁₀ with 2 M for Sr in 2 formula units, in the lowest arrangement found, stress-free: M changes"], "method": "Plane-wave PAW DFT in VASP 6.6.1 (a patched build, r10), at 0 K and without spin, in a neutral periodic cell, Sr₆Ba₂Ti₆O₂₀. It has a cutoff of 600 eV, mostly the GW potentials, a correction for Pulay stress, and 16 k-points, moved a quarter of a step off Γ. The learned potential PET-MAD relaxed all 10 distinct arrangements of the added and missing atoms. It then searched for distortions from 214 shaken starts, and PBEsol relaxed its lowest 3 minima and went on from the lowest. The arrangements had two searches, of which the second and longer favoured symmetric ones, and replaced the first only if PBEsol put it 3 meV per formula unit lower. As the cell repeats, its added Ba atoms form endless sheets of sites under 4 Å apart. Each functional relaxed the atoms and the lattice itself, and went on downhill wherever a vibration at Γ was unstable, alone or with a strain, whose stiffness was taken from the learned potential. So only distortions with this cell's period were tried. Force constants are by central differences: along all 99 directions in PBEsol, and along the soft and polar ones (26 in r²SCAN+rVV10 and 22 in the LDA) in the others, with PBEsol's between the rest. Optical permittivities and Born charges are by perturbation theory, which VASP doesn't have for meta-GGAs. So each permittivity that is labelled r²SCAN+rVV10 has that functional's structure and forces, but PBEsol's optical part and Born charges on that structure. For fields of 1 MV/cm, the atoms are relaxed at fixed strain under the field's forces on their zero-field Born charges, with the symmetry that the field leaves. Gaps are on a finer mesh through Γ. A hybrid's is for the r²SCAN+rVV10 structure, as PBEsol's gap there plus the hybrid's change from it on a coarse mesh. The dielectric-dependent hybrid is PBE0 with its share of exact exchange set to 1 over PBEsol's mean optical permittivity there.", "definitions": "Permittivities are relative and at fixed strain, for one domain with classical ions at 0 K, and have no part from moving walls, hopping defects or carriers. a, b and c are the conventional axes of the ideal Ruddlesden–Popper structure, as this cell deforms them. Where it shears them, values along a, b and c are along the three perpendicular directions that lie nearest to them. A mean is a third of the trace. A numerical range is for every force constant being 0.1 eV/Å² stiffer or softer, and a permittivity is given as over a value where a direction that carries a dipole is too flat to resolve. The permittivity between two fields is the change in electric displacement over the change in field, each applied to the relaxed cell. An axis's soft mode is the lowest transverse vibration that gives at least a tenth of the ions' permittivity along it, or else the one that gives most. Where several give about a tenth, a slight change in the forces can change which that is. A negative frequency is an imaginary one. A polar distortion is one that allows a polarisation which the ions on their ideal sites wouldn't, and may be only a dopant's off-centring. Shifts are from the nearest ideal sites, less the anions' mean shift. Their polarisation has no part from the electrons, and includes that of the atoms that move around a dopant or vacancy, which isn't ferroelectricity. Space groups hold within 0.012 Å, and coordinations are Hoppe's effective ones. A cell's framework is the bonds of the cations on Ti's sites, up to 1.3 times each one's mean length. The cell counts as its phase while it keeps most of the ideal framework's bonds, gains few others, and keeps roughly its shape, so it may be tilted, distorted, or rebuilt around a dopant.", "known_errors": ["Against measurements, where the first method is judged by marks that were set beforehand. In these checks alone, a cell with any polar distortion counts as having a 1/ε of 0, since none of the measured crystals is ferroelectric.", "1/ε of titanates and KTaO₃ at room temperature, in r²SCAN+rVV10, PBEsol and the LDA: 5 values are off by a mean 46%, 61% and 32%, or with signs −43%, −61% and −12% (mark 20%). That misses. Scored again afterwards, with each polar cell's own permittivity: 5 values are off by a mean 36%, 42% and 32%, or with signs −33%, −41% and −12%.", "1/ε of rutile, titanates and BaZrO₃ under 50 K, in r²SCAN+rVV10, PBEsol and the LDA: 6 values are off by a mean 32%, 49% and 31%, or with signs −27%, −49% and −2.7% (mark 20%). That misses.", "1/ε between undoped oxides or their axes, in r²SCAN+rVV10, PBEsol and the LDA: 20 changes are off by 23%, 24% and 26% of their mean size (mark 50%); the sign is right in 20, 20 and 20 of 20 (mark 80%). That passes. Scored again afterwards, with each polar cell's own permittivity: 20 changes are off by 24%, 26% and 26% of their mean size; the sign is right in 20, 19 and 20 of 20.", "1/ε with doping or alloying, in rutile, perovskites and MgO, where Al in rutile has only a sign, in r²SCAN+rVV10, PBEsol and the LDA: 7 changes are off by 132%, 122% and 136% of their mean size (mark 50%); the sign is right in 8, 5 and 7 of 10 (mark 80%). That misses. Scored again afterwards, with each polar cell's own permittivity: 7 changes are off by 62%, 72% and 63% of their mean size; the sign is right in 8, 6 and 7 of 10.", "Whether a crystal, alloy or strained film is ferroelectric when cold, in r²SCAN+rVV10, PBEsol and the LDA: it's right in 17, 15 and 17 of 19 (mark 80%). That passes.", "SrTiO₃'s permittivity between ±1 MV/cm at room temperature, from a fit that is probably extrapolated, and which of two directions in rutile a field lowers more, in r²SCAN+rVV10, PBEsol and the LDA: 1 value is off by 39%, 54% and 17%, or with signs 39%, 54% and 17% (mark 30%); the sign is right in 1, 1 and 1 of 1 (mark 100%). That misses.", "Undoped oxides' soft modes at room temperature, in r²SCAN+rVV10, PBEsol and the LDA: 11 values are off by a mean 17%, 27% and 15%, or with signs −14%, −27% and −9% (mark 15%). That misses.", "Undoped oxides' lattice constants at room temperature, in r²SCAN+rVV10, PBEsol and the LDA: 12 values are off by a mean 0.2%, 0.3% and 1.2%, or with signs −0.2%, −0.3% and −1.2% (mark 0.5%). That passes.", "Undoped oxides' optical permittivity, which for the first method is PBEsol's on its structure, in r²SCAN+rVV10, PBEsol and the LDA: 7 values are off by a mean 15%, 16% and 15%, or with signs 15%, 16% and 15% (mark 10%). That misses.", "Undoped oxides' gaps, mostly optical ones, in HSE06, the dielectric-dependent hybrid, r²SCAN+rVV10, PBEsol and the LDA: 18 values are off by a mean 8%, 6%, 29%, 42% and 40%, or with signs −2.6%, 3.0%, −29%, −42% and −40% (mark 10%); 11 changes are off by 38%, 20%, 38%, 48% and 43% of their mean size (mark 50%); the sign is right in 10, 11, 10, 9 and 10 of 11 (mark 80%). That passes.", "A ferroelectric cell's permittivity is that of one frozen domain. So a dopant or strain that makes it more polar can lower it here, and yet raise it at room temperature, by bringing the Curie point nearer. No such permittivity has a check against measurements.", "A finer k-mesh moved a soft mode's force constant by up to 0.1 eV/Å² in rutile, anatase and SrTiO₃, which is about 3% of a permittivity of 100, and 30% of one of 1,000. Equivalent axes can differ by as much. Four cases were repeated whole on finer meshes, which moved their gaps by under 1%.", "In the first 63 repeats in Quantum ESPRESSO, with other potentials, PBEsol's 1/ε differed by a median 3%. Soft crystals differed more: KTaO₃'s permittivity was about 330 here and 2,500 there, and BaO's 109 and 75.", "A doped cell is one arrangement, and not an average over them. So the arrangement, and the cell's shape, can decide the sign of a change, and of a trend with the share.", "The learned potential slightly favours polar forms. Of the first 135 cells that were searched again from another seed, two ended lower, by 1 and 4 meV per formula unit. "], "doubts": ["Some of these results are doubtful; see the notes after them."], "static_permittivity_along_a_b_c": {"r²SCAN+rVV10": [800, 800, 42.4], "PBEsol": [530, 530, 43.3], "LDA": [281, 281, 38.0]}, "mean_static_permittivity": {"r²SCAN+rVV10": 550, "PBEsol": 365, "LDA": 200}, "principal_static_permittivities": {"r²SCAN+rVV10": [42.4, 710, 900], "PBEsol": [43.3, 437, 620], "LDA": [38.0, 281, 281]}, "optical_permittivity_along_a_b_c": {"PBEsol on the r²SCAN+rVV10 structure": [5.84, 5.84, 5.57], "PBEsol": [5.81, 5.81, 5.57], "LDA": [5.85, 5.85, 5.6]}, "along b (the most polarisable axis in PBEsol)": {"static_permittivity's_numerical_range": {"r²SCAN+rVV10": [570, 1400], "PBEsol": [418, 720], "LDA": [247, 327]}, "permittivity_between_fields_of_±1_MV_per_cm": {"r²SCAN+rVV10": 173, "PBEsol": 189, "LDA": 148}, "polarisation_gained_in_each_field_uC_per_cm2": {"r²SCAN+rVV10": [17.7, 12.83], "PBEsol": [21.02, 12.35], "LDA": [13.0, 13.0]}, "energy_stored_in_each_field_J_per_cm3": {"r²SCAN+rVV10": [4.5, 4.53], "PBEsol": [4.48, 4.52], "LDA": [5.09, 5.09]}}, "soft_mode_along_a_b_c_per_cm": {"r²SCAN+rVV10": [42, 42, 244], "PBEsol": [49, 49, 176], "LDA": [64, 64, 187]}, "its_share_of_the_ions'_permittivity": {"r²SCAN+rVV10": [0.49, 0.49, 0.48], "PBEsol": [0.41, 0.41, 0.11], "LDA": [0.3, 0.3, 0.22]}, "the_cell's_lowest_and_highest_optical_vibration_per_cm": {"PBEsol": [49, 798]}, "gap_eV": {"r²SCAN+rVV10": 2.19, "PBEsol": 1.8, "LDA": 1.79, "HSE06": 3.31, "dielectric-dependent hybrid": 3.35}, "dielectric-dependent_hybrid's_share_of_exact_exchange": 0.174, "space_group": {"r²SCAN+rVV10": "Cm, with a polar distortion", "PBEsol": "Cm, with a polar distortion", "LDA": "I4mm, whose arrangement is itself polar"}, "a_b_c_A": {"r²SCAN+rVV10": [3.922, 3.922, 28.249], "PBEsol": [3.916, 3.916, 28.147], "LDA": [3.88, 3.88, 27.894]}, "angles_deg": {"r²SCAN+rVV10": [90.0, 90.0, 90.0], "PBEsol": [90.0, 90.0, 90.0], "LDA": [90.0, 90.0, 90.0]}, "volume_per_formula_unit_A3": {"r²SCAN+rVV10": 217.31, "PBEsol": 215.87, "LDA": 209.94}, "mean_polar_shift_of_Ti_along_a_b_c_A": {"r²SCAN+rVV10": [-0.012, -0.012, 0.004], "PBEsol": [-0.021, -0.021, 0.004], "LDA": [0.0, 0.0, 0.004]}, "polarisation_of_the_ions'_shifts_by_formal_charges_uC_per_cm2": {"r²SCAN+rVV10": 2.4, "PBEsol": 4.0, "LDA": 1.0}, "mean_angle_at_the_anions_that_join_octahedra_deg": {"r²SCAN+rVV10": 178.4, "PBEsol": 178.0, "LDA": 178.8}, "what_explains_them_in_r²SCAN+rVV10": {"by_element": {"Sr": {"mean_bond_A": 2.689, "shortest_bond_A": 2.463, "coordination": 9.7, "largest_shift_A": 0.05, "mean_PBEsol_born_charge_along_a_b_c_e": [2.43, 2.43, 2.83]}, "Ba": {"mean_bond_A": 2.812, "shortest_bond_A": 2.767, "coordination": 12.0, "largest_shift_A": 0.01, "mean_PBEsol_born_charge_along_a_b_c_e": [2.82, 2.82, 2.38]}, "Ti": {"mean_bond_A": 1.963, "shortest_bond_A": 1.923, "coordination": 6.0, "largest_shift_A": 0.12, "mean_PBEsol_born_charge_along_a_b_c_e": [7.1, 7.1, 6.13]}, "O": {"largest_shift_A": 0.1, "mean_PBEsol_born_charge_along_a_b_c_e": [-3.14, -3.14, -2.93]}}, "framework's_bonds": {"ideal": 36, "lost": 0, "new": 0}, "valence_edge": {"over_the_mean_potential_at_the_oxygen_cores_eV": 122.09, "elements'_shares": {"O": 0.99}}, "conduction_edge": {"over_the_mean_potential_at_the_oxygen_cores_eV": 124.28, "elements'_shares": {"Ti": 0.95}}}, "changes": {"from": "Ruddlesden–Popper Sr₄Ti₃O₁₀, stress-free", "1000 over the mean static permittivity": {"r²SCAN+rVV10": -3.6, "PBEsol": 0.7, "LDA": -1.7, "methods_agree_on_the_sign": "no"}, "the permittivity between fields of ±1 MV/cm along the most polarisable axis": {"r²SCAN+rVV10": 26.0, "PBEsol": 17.0, "LDA": 13.0, "methods_agree_on_the_sign": "yes"}, "the gap, in eV": {"r²SCAN+rVV10": -0.08, "PBEsol": -0.07, "LDA": -0.09, "HSE06": -0.09, "dielectric-dependent hybrid": -0.1, "methods_agree_on_the_sign": "yes"}}, "r²SCAN+rVV10_structure": {"cell_A": [[3.922, 3.922, 0.0], [3.922, -3.922, 0.0], [-1.961, -1.961, -14.124]], "fractional_positions": {"Sr": "0.2011 0.5000 0.4034; 0.0677 0.5000 0.1391; 0.7011 0.0000 0.4034; 0.2961 0.0000 0.5926; 0.5677 0.0000 0.1391; 0.7961 0.5000 0.5926", "Ba": "0.4304 0.0000 0.8624; 0.9304 0.5000 0.8624", "Ti": "0.3569 0.5000 0.7151; 0.1388 0.0000 0.2809; 0.8569 0.0000 0.7151; 0.9982 0.0000 0.0039; 0.6388 0.5000 0.2809; 0.4982 0.5000 0.0039", "O": "0.1084 0.2501 0.7164; 0.1084 0.7499 0.7164; 0.2899 0.5000 0.5790; 0.4313 0.5000 0.8616; 0.3903 0.2502 0.2787; 0.6084 0.2499 0.7164; 0.2102 0.0000 0.4182; 0.7899 0.0000 0.5790; 0.0724 0.0000 0.1413; 0.9313 0.0000 0.8616; 0.2549 0.2503 0.0061; 0.3903 0.7498 0.2787; 0.6084 0.7501 0.7164; 0.2549 0.7497 0.0061; 0.8903 0.7502 0.2787; 0.8903 0.2498 0.2787; 0.7102 0.5000 0.4182; 0.5724 0.5000 0.1413; 0.7549 0.7503 0.0061; 0.7549 0.2497 0.0061"}}, "notes_on_the_results": {"doubts": ["In r²SCAN+rVV10 and PBEsol a vibration that carries a dipole is so soft that the static permittivity along b (the most polarisable axis in PBEsol) is uncertain by more than 20%.", "The functionals differ more than twofold on the static permittivity along b (the most polarisable axis in PBEsol).", "The cell has a polar distortion in r²SCAN+rVV10 and PBEsol but not in the LDA, so their static permittivities may lie on opposite sides of a polar instability.", "In r²SCAN+rVV10 and PBEsol a field of 1 MV/cm seems to switch the cell to another polarisation or form, which may even lie slightly lower, so the permittivity between the fields includes that jump, and may not be reversible.", "In r²SCAN+rVV10, PBEsol and the LDA the cell is polar, so its permittivity may be a frozen ferroelectric's, and far from that at room temperature."]}, "run_times": ["a search with the learned potential PET-MAD (34 atoms): 237 s on 16 vCPUs (AMD EPYC).", "a search with the learned potential PET-MAD (34 atoms): 256 s on 32 vCPUs (AMD EPYC).", "PBEsol relaxation in VASP, 4 runs (34 atoms): 416 to 617 s each on 32 vCPUs (AMD EPYC).", "PBEsol forces on displaced atoms in VASP, 6 runs (34 atoms): 1,050 to 1,948 s each on 32 vCPUs (AMD EPYC, Intel Xeon).", "r²SCAN+rVV10 relaxation in VASP, 2 runs (34 atoms): 1,224 to 2,334 s each on 32 vCPUs (AMD EPYC).", "PBEsol permittivity and Born charges by perturbation theory in VASP, 2 runs (34 atoms): 2,446 to 2,726 s each on 32 vCPUs (Intel Xeon).", "r²SCAN+rVV10 forces on displaced atoms in VASP, 8 runs (34 atoms): 854 to 1,789 s each on 32 vCPUs (AMD EPYC, Intel Xeon).", "r²SCAN+rVV10 relaxation under constant forces in VASP, 6 runs (34 atoms): 1,257 to 2,149 s each on 32 vCPUs (AMD EPYC, Intel Xeon).", "r²SCAN+rVV10 levels on a fine mesh in VASP (34 atoms): 407 s on 32 vCPUs (AMD EPYC).", "PBEsol relaxation under constant forces in VASP, 2 runs (34 atoms): 890 to 1,079 s each on 32 vCPUs (AMD EPYC, Intel Xeon).", "PBEsol levels on a fine mesh in VASP, 2 runs (34 atoms): 257 to 258 s each on 32 vCPUs (AMD EPYC).", "LDA relaxation in VASP (34 atoms): 1,235 s on 32 vCPUs (AMD EPYC).", "LDA forces on displaced atoms in VASP, 2 runs (34 atoms): 787 to 1,407 s each on 32 vCPUs (AMD EPYC, Intel Xeon).", "LDA permittivity and Born charges by perturbation theory in VASP (34 atoms): 2,035 s on 32 vCPUs (AMD EPYC).", "LDA relaxation under constant forces in VASP (34 atoms): 923 s on 32 vCPUs (AMD EPYC).", "LDA levels on a fine mesh in VASP (34 atoms): 253 s on 32 vCPUs (AMD EPYC).", "HSE06 single point in VASP (34 atoms): 1,795 s on 32 vCPUs (AMD EPYC).", "dielectric-dependent hybrid single point in VASP (34 atoms): 1,047 s on 32 vCPUs (AMD EPYC)."]}